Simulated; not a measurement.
{"formula": "C15H11IO2S", "space_group": "P-1", "property": "Bader charges", "method": {"name": "r²SCAN+rVV10, with Bader's analysis of the density", "program": "our DFT code", "known_error": "In our tests on over 100 crystals, our DFT code's and VASP's mean charges of an element differed by 0.01 e in the median, and by about 0.3 e at most, in perchlorates, where our DFT code's match a calculation with all the electrons."}, "notes": ["Sites are numbered by element in the order of the structure's list, and are given only where an element's atoms differ by 0.05 e or more.", "A Bader charge is not an oxidation state: in a salt it's usually smaller, and in an alloy it also counts how the atoms share the space.", "Our own script averages the atoms' charges, and gives any maximum of the density on a bond between two like atoms of a non-metal or metalloid to those atoms.", "The values leave out spin–orbit coupling.", "The remaining notes are on the crystal's structure and ground state.", "In a crystal of molecules, the gap in r²SCAN+rVV10 was typically 35 to 45% narrower than by G₀W₀ in our tests."], "values": {"mean_charges_e": {"C": 0.01, "H": 0.07, "O": -1.24, "S": 1.38, "I": 0.14}, "charges_of_unlike_sites_e": {"C1": -0.04, "C2": -0.04, "C3": -0.2, "C4": -0.03, "C5": -0.03, "C6": 0.01, "C7": -0.04, "C8": 0.45, "C9": -0.18, "C10": 0.01, "C11": 0.01, "C12": 0.43, "C13": 0.03, "C14": -0.26, "C15": 0.03, "H1": 0.04, "H2": 0.08, "H3": 0.07, "H4": 0.05, "H5": 0.07, "H6": 0.09, "H7": 0.05, "H8": 0.1, "H9": 0.06, "H10": 0.09, "H11": 0.09, "O1": -1.33, "O2": -1.15}, "mean_basin_volumes_Å3": {"C": 10.6, "H": 6.5, "O": 15.2, "S": 16.7, "I": 44.0}}, "structure": {"cell": {"a": 7.71, "b": 8.233, "c": 11.096, "alpha": 93.54, "beta": 92.92, "gamma": 110.6}, "sites": [["C", "2i", 0.02, 0.2062, 0.376], ["C", "2i", 0.0078, 0.7743, 0.8392], ["C", "2i", 0.0019, 0.6949, 0.1888], ["C", "2i", 0.0808, 0.294, 0.2743], ["C", "2i", 0.1304, 0.9507, 0.6362], ["C", "2i", 0.1604, 0.931, 0.8522], ["C", "2i", 0.2209, 0.0192, 0.7491], ["C", "2i", 0.2527, 0.0038, 0.9702], ["C", "2i", 0.2673, 0.935, 0.0785], ["C", "2i", 0.3726, 0.0783, 0.1646], ["C", "2i", 0.4255, 0.5892, 0.7283], ["C", "2i", 0.4173, 0.226, 0.0994], ["C", "2i", 0.4295, 0.0977, 0.2878], ["C", "2i", 0.471, 0.7349, 0.6613], ["C", "2i", 0.482, 0.6072, 0.8509], ["H", "2i", 0.0457, 0.2922, 0.0818], ["H", "2i", 0.049, 0.4374, 0.7834], ["H", "2i", 0.047, 0.7906, 0.2672], ["H", "2i", 0.0904, 0.2607, 0.4644], ["H", "2i", 0.1046, 0.282, 0.8686], ["H", "2i", 0.1998, 0.4142, 0.282], ["H", "2i", 0.1802, 0.0187, 0.557], ["H", "2i", 0.3417, 0.1385, 0.7585], ["H", "2i", 0.35, 0.4608, 0.6841], ["H", "2i", 0.3977, -0.013, 0.3413], ["H", "2i", 0.4527, 0.4942, 0.9022], ["O", "2i", 0.3424, 0.6935, 0.1927], ["O", "2i", 0.3431, 0.1813, 0.9824], ["S", "2i", 0.1992, 0.7118, 0.1034], ["I", "2i", 0.3927, 0.6989, 0.4746]], "relaxed_in": "r²SCAN+rVV10", "starting_structure": "a measured one from the Crystallography Open Database"}, "ground_state": {"method": "r²SCAN+rVV10", "program": "our DFT code", "energy_above_hull_meV_per_atom": 240, "magnetic_order": "none"}, "run_times": {"this_property": ["Our DFT code, r²SCAN+rVV10 single point with Bader charges (60 atoms, 60 k-points): 71 s on 16 vCPUs (Intel Xeon)."]}}